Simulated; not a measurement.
{"formula": "CrO(PO4)", "space_group": "Pnma", "property": "refractive index and optical absorption", "method": {"name": "r²SCAN+U by independent particles, moved to HSE06's gap, without excitons, local fields, phonons or spin–orbit coupling", "program": "dft", "known_error": "We have no test on magnets, and in our tests on 54 other crystals with direct gaps over 1.2 eV, it missed the refractive index measured below the gap by 3% on average."}, "notes": ["In a magnet one shift for all transitions is crude, and those within an ion's own shell, which colour many such crystals, are missing.", "The onsets share the error of HSE06's gap. In our tests on 44 magnetic insulators of 3d metals, HSE06 missed the measured gap, mostly an edge of absorption, by 0.7 eV on average, and was usually too wide.", "The remaining notes are on the crystal's structure and ground state.", "In our tests on oxides, the gap in r²SCAN with a U missed measured ones by 0.5 eV on average, and was about as often too wide as too narrow.", "r²SCAN+U can choose the wrong magnetic order, or give one to a crystal that really has none."], "caution": "The crystal's structure or ground state is in some doubt; see the notes after the results.", "structure": {"cell": {"a": 7.92, "b": 6.003, "c": 7.062}, "sites": [["Cr", "4c", 0.1891, 0.25, 0.2089], ["P", "4c", 0.3804, 0.25, 0.6081], ["O", "4c", 0.0514, 0.25, 0.9927], ["O", "4c", 0.2329, 0.25, 0.4685], ["O", "4c", 0.3688, 0.25, 0.1273], ["O", "8d", 0.1325, 0.5485, 0.2422]], "relaxed_in": "r²SCAN+U (U = 1 eV on Cr)", "starting_structure": "a calculated one from the Alexandria database"}, "values": {"refractive_index_at_long_wavelengths": 1.97, "electronic_permittivity": 3.89, "refractive_index_at_589_nm": 2.05, "refractive_index_at_589_nm_by_polarisation": {"along a": 2.12, "along b": 2.05, "along c": 1.97}, "birefringence_at_long_wavelengths": 0.14, "birefringence_at_589_nm": 0.155, "abbe_number": 17, "onset_of_direct_absorption_at_1_per_μm_eV": 3.54, "onset_above_band_gap_eV": 0.33, "onset_of_direct_absorption_at_10_per_μm_eV": 3.99, "direct_absorption_at_589_nm_per_μm": 0, "efficiency_of_an_ideal_solar_cell_0.5_μm_thick_by_direct_absorption_percent": 1.2}, "ground_state": {"method": "r²SCAN+U", "program": "dft", "energy_above_hull_meV_per_atom": 32, "magnetic_order": "antiferromagnetic"}, "notes_on_the_results": {"notes": ["Every transition is moved up by 1.52 eV, which makes the least direct gap 3.24 eV, as in HSE06. The band gap in HSE06 is 3.20 eV, and without phonons nothing is absorbed between the two.", "The transition across r²SCAN+U's least direct gap, at Γ, is forbidden or nearly so: its Kane energy 2|p|²/m is under 0.01 eV. The first transition at that point whose mean Kane energy is 1 eV or more lies 2.84 eV higher.", "Direct absorption that is under 1 per μm, but can still matter in a thick piece, begins at the least direct gap of 3.24 eV.", "Some polarisation reaches 1 per μm at 3.42 eV, and at 3.61 eV all of them do, a spread of 0.19 eV. By axis, it is first reached at 3.58 eV along a, 3.42 eV along b and 3.61 eV along c. In between, the strongest absorption falls back to 1.6 per μm, at 3.52 eV.", "Up to 10 eV, the mean ε₂, smoothed, has 6 peaks, of which the lowest in energy and the most prominent are 2.9 at 4.8 eV, 4.1 at 5.6 eV, 4.3 at 6.5 eV and 4.2 at 7.4 eV.", "The remaining notes are on the crystal's structure and ground state.", "Another structure of this formula, one from the Materials Project in space group P4/n, lies 6 meV per atom below the crystal."]}, "run_times": {"this_property": ["HSE06 single point with band energies (28 atoms, 36 k-points, bands at 6 k-points, spin-polarised): 2.2 min on 16 vCPUs (AMD EPYC).", "r²SCAN+U single point with independent-particle optics, 2 runs (28 atoms, 120 k-points, spin-polarised): 99 s (1 k-point for the optics, 59 empty bands) and 15 min (96 empty bands) on 16 vCPUs (AMD EPYC).", "Together these used 5.0 vCPU-hours."]}}